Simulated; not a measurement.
{"formula": "Ba2YGaTe5", "space_group": "Cmc2_1", "property": "spontaneous polarisation and its reversal", "method": {"name": "r²SCAN+rVV10, with a search for a non-polar structure from which the Berry phase could be followed, at 0 K", "program": "The DFT code, with our own scripts for that search", "known_error": "In our tests on eight crystals a second program repeated the reference's energy within about 4 meV per atom, but those references all had sound paths to their crystals, and lay less than 200 meV per atom above them."}, "notes": ["The reference was relaxed with its symmetry held, and is given with its own axes, origin and order of sites.", "The search went on to far references, which take a large shear, or a shift of over 1.2 Å for some atom or 0.56 Å as a root mean square.", "Of three far references that were found, DFT was given only the one that a learned potential, PET-OMat, chose after relaxing each itself. No value here is the potential's.", "The values leave out spin–orbit coupling.", "The remaining notes are on the crystal's structure and ground state.", "Without spin–orbit coupling, a narrow gap in r²SCAN+rVV10 of a compound of Sb, Te, Hg or Tl can be too wide as well as too narrow.", "With spin–orbit coupling a gap in r²SCAN+rVV10 is usually too narrow, so it needn't be nearer the real one than the gap without."], "caution": "Some of these results are doubtful; see the notes after them.", "structure": {"cell": {"a": 4.467, "b": 20.16, "c": 14.149}, "sites": [["Ba", "4a", 0, 0.1215, 0], ["Ba", "4a", 0, 0.1268, 0.3612], ["Y", "4a", 0, 0.204, 0.6625], ["Ga", "4a", 0, 0.4405, 0.2609], ["Te", "4a", 0, 0.0439, 0.653], ["Te", "4a", 0, 0.2969, 0.0175], ["Te", "4a", 0, 0.3126, 0.3168], ["Te", "4a", 0, 0.3518, 0.6795], ["Te", "4a", 0, 0.4984, 0.9207]], "relaxed_in": "r²SCAN+rVV10", "starting_structure": "a measured one from the Crystallography Open Database"}, "values": {"spontaneous_polarisation_μC_per_cm2": null, "switching_barrier_upper_bound_meV_per_atom": null, "polar_well_depth_upper_bound_meV_per_atom": null, "ideal_switching_field_upper_bound_MV_per_cm": null, "reference_energy_above_the_crystal_meV_per_atom": 141, "reference_structure": {"space_group": "Cmcm", "cell": {"a": 4.674, "b": 20.634, "c": 13.201}, "sites": [["Ba", "8f", 0, 0.3901, 0.0586], ["Y", "4c", 0, 0.7225, 0.25], ["Ga", "4c", 0, 0.1067, 0.25], ["Te", "4a", 0, 0, 0], ["Te", "4c", 0, 0.5461, 0.25], ["Te", "4c", 0, 0.862, 0.25], ["Te", "8f", 0, 0.2002, 0.0982]]}}, "ground_state": {"method": "r²SCAN+rVV10", "program": "dft", "energy_above_hull_meV_per_atom": 0, "magnetic_order": "none"}, "notes_on_the_results": {"notes": ["No polarisation or barrier is given. The reference is a non-polar structure halfway to the reversed crystal, but it has no gap, or one under 0.15 eV, in r²SCAN+rVV10 (whose gaps are usually too narrow). Each atom is taken straight to a nearby place of its kind in the reversed copy, so routes on which a group turns far, and most on which layers slide, aren't tried.", "With no path to it, a reference this high says little of how firmly the crystal is polar, and no depth is given for the polar well.", "A far one, in space group C2/c, lies 215 meV per atom above the crystal. It gives no polarisation, since it has no gap, or one under 0.15 eV, in r²SCAN+rVV10 (whose gaps are usually too narrow)."]}, "run_times": {"this_property": ["r²SCAN+rVV10 relaxation, 6 runs (18 atoms): from 35 s (40 k-points, 12 steps) to 51 s (81 k-points, 7 steps) on 16 vCPUs (AMD EPYC), summing to 4.2 min.", "The learned potential PET-OMat, screening of polarisation-switching paths (18 atoms, 3 paths): 18 s on 4 vCPUs (AMD EPYC).", "Together these used 68 vCPU-minutes."]}}